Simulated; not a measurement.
{"formula": "K7(P6O18)(NO3)·H2O", "space_group": "P1", "property": "surface energy and band edges", "of": {"face": "(0 0 1)", "terminations": ["O, with N at 0.91 Å beneath it as cut", "H, with H at 0.20 Å, KO at 0.32 Å and O at 0.68 Å beneath it as cut"]}, "method": {"name": "r²SCAN on a slab", "program": "dft"}, "notes": ["The cut isn't flat, but goes round some atoms.", "The cut breaks 13.2 K–O (2.76 to 3.06 Å) bonds per nm², besides 3.3 H···O (1.75 to 1.90 Å) hydrogen bonds, for the two new faces together.", "The slab's two sides differ, so its energy and stress are their means, and any pair of numbers is in the order of the terminations.", "The slab is bare and stoichiometric. A learned potential (PET-OMat) chose its cut.", "The remaining notes are on the crystal's structure and ground state.", "The gap in r²SCAN is typically 20 to 30% too narrow, by our tests."], "caution": "Some of these results are doubtful; see the notes after them.", "values": {"mean_surface_energy_J_per_m2": null, "ionisation_energy_eV": null, "electron_affinity_eV": null}, "structure": {"cell": {"a": 6.528, "b": 9.693, "c": 9.736, "alpha": 75.78, "beta": 73.18, "gamma": 73.64}, "sites": [["K", "1a", 0, 0, 0], ["K", "1a", 0.0392, 0.605, 0.3833], ["K", "1a", 0.5325, 0.2915, 0.2764], ["K", "1a", 0.5677, 0.9016, 0.6722], ["K", "1a", 0.6001, 0.7415, 0.1142], ["K", "1a", 0.7806, 0.4559, 0.8372], ["K", "1a", 0.9422, 0.1798, 0.5723], ["P", "1a", 0.1019, 0.3104, 0.1317], ["P", "1a", 0.1059, 0.754, 0.744], ["P", "1a", 0.2102, 0.5918, 0.0165], ["P", "1a", 0.349, 0.3139, 0.651], ["P", "1a", 0.4636, 0.1523, 0.9228], ["P", "1a", 0.4681, 0.5939, 0.5358], ["N", "1a", 0.1107, 0.9456, 0.3624], ["H", "1a", 0.5111, 0.9724, 0.2898], ["H", "1a", 0.7475, 0.9447, 0.3117], ["O", "1a", 0.0385, 0.7038, 0.0924], ["O", "1a", 0.0936, 0.3362, 0.2779], ["O", "1a", 0.0982, 0.4627, 0.0163], ["O", "1a", 0.1258, 0.9073, 0.723], ["O", "1a", 0.134, 0.3806, 0.6115], ["O", "1a", 0.1745, 0.8724, 0.2633], ["O", "1a", 0.2235, 0.6891, 0.5945], ["O", "1a", 0.2382, 1.0031, 0.3915], ["O", "1a", 0.2734, 0.6533, 0.8442], ["O", "1a", 0.2939, 0.2504, 0.8229], ["O", "1a", 0.3473, 0.2165, 0.0721], ["O", "1a", 0.4222, 0.5304, 0.0616], ["O", "1a", 0.4473, 0.998, 0.9448], ["O", "1a", 0.4712, 0.439, 0.648], ["O", "1a", 0.4774, 0.5711, 0.3882], ["O", "1a", 0.5105, 0.2001, 0.5711], ["O", "1a", 0.6358, 0.6553, 0.5612], ["O", "1a", 0.6656, 0.9614, 0.2379], ["O", "1a", 0.6817, 0.1904, 0.8639], ["O", "1a", 0.8861, 0.7182, 0.8002], ["O", "1a", 0.9134, 0.9631, 0.435], ["O", "1a", 0.9356, 0.2458, 0.1094]], "relaxed_in": "r²SCAN", "starting_structure": "a measured one from the Crystallography Open Database", "slab": {"atoms": 114, "thickness_A": 27.5, "surface_cell": {"a": 6.53, "b": 9.69, "gamma": 73.6}}}, "ground_state": {"method": "r²SCAN", "program": "dft", "energy_above_hull_meV_per_atom": 12, "magnetic_order": "none"}, "notes_on_the_results": {"notes": ["As cut, the slab has an electric field inside, from a polar cut or from charge that passes between its sides, and it wasn't relaxed. Another termination of this face needn't have one. Such a field tilts a slab's levels, and makes its energy depend on its thickness. So its figures are unreliable, and none is given as a value."], "on_the_method": {"known_error": "None applies, since it gives no value."}}, "run_times": {"this_property": ["The learned potential PET-OMat, first guess at the structure, which DFT may not use (38 atoms): 15 s on 4 vCPUs (Intel Xeon).", "The learned potential PET-OMat, screening and relaxations of candidate slabs, 7 runs: from 2.6 min (at most 128 atoms, 1 face) to 13 min (at most 128 atoms, 12 faces) on 16 vCPUs (Intel Xeon), summing to 34 min.", "r²SCAN single point, 23 runs: from 10 s (38 atoms, 20 k-points) to 9.8 min (114 atoms, 36 k-points, cell with vacuum) on 16 vCPUs, summing to 56 min.", "r²SCAN single point with band energies (38 atoms, 18 k-points, bands at 1 k-point): 16 s on 16 vCPUs (Intel Xeon).", "r²SCAN single point with band energies (38 atoms, 12 k-points, bands at 1 k-point): 20 s on 4 vCPUs (AMD EPYC).", "HSE06 single point with band energies (38 atoms, 12 k-points, bands at 2 k-points): 35 s on 16 vCPUs (AMD EPYC).", "Together these used 24 vCPU-hours.", "These runs were for 8 cuts of its faces together."]}}